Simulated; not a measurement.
{"formula": "YbCo6Ge6", "space_group": "P6/mmm", "property": "relaxed structure and formation energy", "method": {"name": "r²SCAN", "program": "dft", "known_error": "On magnetic metals in our tests, it missed measured formation enthalpies by 0.08 eV per atom and volumes by 2% on average. Its competing phases and elements may have used any of our builds. Put on one zero, their energies agreed within 0.13 meV per atom in nine of ten, but about one magnetic run in fifty ended in another state."}, "notes": ["A learned potential took the relaxation's first steps, and DFT finished it. No distortion of lower symmetry was looked for, except any that an order of spins or orbitals brings, so the crystal may be unstable against one.", "The values with spin–orbit coupling rest on a further run, with no atom moved and the spins started along c. All the others leave it out.", "The hull is built from a list of measured and predicted phases of these elements, in the same method. Most of those were relaxed by a learned potential and then loosely by DFT, which in a few left the potential's cell as it was.", "In our tests the cohesive energies of 22 transition metals missed by 0.4 eV per atom on average, and a compound carries its elements' errors in proportion.", "The states at the Fermi level are averaged over about 0.1 eV.", "A label such as Ge1 counts that element's sites, in the structure's order.", "The formation energy is relative to fcc Yb, ferromagnetic fcc Co (lower in r²SCAN than its usual form) and diamond Ge.", "Our list of phases has no other structure of this formula, so none was compared.", "r²SCAN binds trivalent Yb too weakly, by about 0.6 eV for each Yb atom beyond its usual error, and divalent YbCl₂ by 0.4, in our tests against measurement. It also puts Yb's filled 4f levels too high, which narrows the gap of a compound of divalent Yb or closes it. r²SCAN puts the magnetic metals Cr, Fe and Co too low in energy beside many of their compounds, so one that has been made can seem unstable, most of all where that element is among its competing phases. In our tests, the formation energies of CoSb, Co₂P, Zr₂Co, HfCo₂, FeGe, FeSi and Cr₃Si lay about 0.1 to 0.2 eV per atom above measured ones, but those of Pt's alloys with Cr or Fe (CrPt₃, FePt, FePt₃ and Fe₃Pt) lay about as far below.", "A non-collinear magnetic order, of which none was calculated, may be lower.", "r²SCAN can give a metal moments that are too large, or that the real one lacks, and can choose the wrong order."], "caution": "Some of these results are doubtful; see the notes after them.", "structure": {"cell": {"a": 5.063, "c": 7.847}, "sites": [["Yb", "1a", 0, 0, 0], ["Co", "6i", 0.5, 0, 0.2517], ["Ge", "2c", "1/3", "2/3", 0], ["Ge", "2d", "1/3", "2/3", 0.5], ["Ge", "2e", 0, 0, 0.3444]], "relaxed_in": "r²SCAN", "before_relaxation": {"source": "a calculated one from the Materials Project", "space_group": "P6/mmm", "cell": {"a": 5.075, "c": 7.83}, "sites": [["Yb", "1a", 0, 0, 0], ["Co", "6i", 0.5, 0, 0.2508], ["Ge", "2c", "1/3", "2/3", 0], ["Ge", "2d", "1/3", "2/3", 0.5], ["Ge", "2e", 0, 0, 0.3421]]}}, "values": {"formation_energy_eV_per_atom": -0.184, "energy_above_hull_meV_per_atom": 62, "cohesive_energy_eV_per_atom": 4.31, "band_gap_eV": 0.0, "states_at_fermi_level_per_eV_per_atom": 0.5, "unenhanced_sommerfeld_coefficient_mJ_per_K2_per_mol_of_atoms": 1.19, "density_g_per_cm3": 9.18, "volume_Å3_per_atom": 13.4, "magnetic_order": "antiferromagnetic", "kind_of_order_is_decided_in_this_method": true, "net_moment_μB_per_formula_unit": 0.0, "formation_energy_with_spin_orbit_eV_per_atom": -0.188, "band_gap_with_spin_orbit_eV": 0.0, "states_at_fermi_level_with_spin_orbit_per_eV_per_atom": 0.71, "dimensions_of_bonding": 3, "is_polar": false, "nearest_neighbours_Å": {"Co–Ge": 2.44, "Ge–Ge": 2.44, "Yb–Ge": 2.7}, "neighbours": {"Yb": "8 Ge (2 at 2.70 and 6 at 2.92 Å) and 12 Co at 3.21 Å", "Co": "6 Ge (2 at 2.44, 2 at 2.46 and 2 at 2.63 Å), 4 Co at 2.53 Å and 2 Yb at 3.21 Å", "Ge1": "6 Co at 2.46 Å, 3 Ge at 2.92 Å and 3 Yb at 2.92 Å", "Ge2": "6 Co at 2.44 Å", "Ge3": "1 Ge at 2.44 Å, 6 Co at 2.63 Å and 1 Yb at 2.70 Å"}, "lowest_mixture_of_other_formulas": [{"formula": "CoGe", "space_group": "Pnma", "share_of_atoms": 0.615, "formation_energy_eV_per_atom": -0.104, "structure_is_by_analogy": true}, {"formula": "YbCo2Ge2", "space_group": "I4/mmm", "share_of_atoms": 0.385, "formation_energy_eV_per_atom": -0.473, "structure_is_from": "the Materials Project"}], "energy_above_that_mixture_meV_per_atom": 62}, "notes_on_the_results": {"notes": ["The relaxed crystal is itself among the listed phases, one from the Materials Project, and the Materials Project or the COD lists a sample in its space group.", "In its magnetic order, a distortion strains the crystal by up to 1.0% and shifts atoms by up to 0.01 Å, which is averaged out in the structure that is given.", "Spin–orbit coupling's change in the states at the Fermi level is so large that it may come from a sharp peak in the density of states, and is then unreliable."]}, "run_times": {"relaxation_and_ground_state": ["r²SCAN single point (13 atoms, 75 k-points, spin-polarised): 41 s on 4 vCPUs (AMD EPYC).", "r²SCAN relaxation, 8 runs: from 9 s (13 atoms, 320 k-points, 6 steps) to 78 s (26 atoms, 120 k-points, spin-polarised, 7 steps) on 16 vCPUs (AMD EPYC), summing to 4.6 min.", "r²SCAN single point, 6 runs (13 atoms): from 11 s (320 k-points, light settings) to 31 s (320 k-points, spin-polarised, light settings) on 4 vCPUs (AMD EPYC), summing to 2.0 min.", "r²SCAN single point, 16 runs (spin-polarised): from 11 s (13 atoms, 8×8×8 k-mesh, light settings) to 2.0 min (26 atoms, 256 k-points, light settings) on 16 vCPUs (AMD EPYC), summing to 10 min.", "r²SCAN single point with band energies (13 atoms, 800 k-points, bands at 233 k-points, spin-polarised): 93 s on 16 vCPUs (AMD EPYC).", "r²SCAN single point with density of states (13 atoms, 144 k-points, 1,152-point k-mesh for the density of states, spin-polarised): 39 s on 16 vCPUs (AMD EPYC).", "r²SCAN+SOC single point with density of states (13 atoms, 144 k-points, 1,152-point k-mesh for the density of states): 1.8 min on 16 vCPUs (AMD EPYC).", "Together these used 5.2 vCPU-hours."]}}